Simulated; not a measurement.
{"formula": "LaNi2Ga2", "space_group": "I4/mmm", "property": "Bader charges", "method": {"name": "r²SCAN, with Bader's analysis of the density", "program": "our DFT code", "known_error": "In our tests on over 100 crystals, our DFT code's and VASP's mean charges of an element differed by 0.01 e in the median, and by about 0.3 e at most, in perchlorates, where our DFT code's match a calculation with all the electrons."}, "notes": ["A Bader charge is not an oxidation state: in a salt it's usually smaller, and in an alloy it also counts how the atoms share the space.", "Our own script averages the atoms' charges, and gives any maximum of the density on a bond between two like atoms of a non-metal or metalloid to those atoms.", "Electrons between the atoms, as in an electride, count as an atom's unless the density has a maximum there."], "caution": "The crystal's structure or ground state is in some doubt; see the notes after the results.", "values": {"mean_charges_e": {"La": 1.51, "Ni": -0.71, "Ga": -0.05}, "mean_basin_volumes_Å3": {"La": 21.1, "Ni": 16.6, "Ga": 16.2}}, "structure": {"cell": {"a": 4.118, "c": 10.223}, "sites": [["La", "2a", 0, 0, 0], ["Ni", "4e", 0, 0, 0.3804], ["Ga", "4d", 0, 0.5, 0.25]], "relaxed_in": "r²SCAN", "starting_structure": "a calculated one from the Alexandria database"}, "ground_state": {"method": "r²SCAN", "program": "our DFT code", "energy_above_hull_meV_per_atom": 54, "magnetic_order": "none"}, "notes_on_the_results": {"notes": ["The remaining notes are on the crystal's structure and ground state.", "Another structure of this formula, one built by analogy with a form of LaPd₂Ga₂, in space group P4/nmm, lies 44 meV per atom below the crystal."]}, "run_times": {"this_property": ["Our DFT code, r²SCAN single point with Bader charges (5 atoms, 972 k-points): 24 s on 4 vCPUs (Intel Xeon)."]}}